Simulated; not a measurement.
{"material": "amorphous Ge₉Se₉₁", "nominal_atomic_percent": {"Ge": 9.0, "Se": 91.0}, "how_its_cells_were_made": "A learned potential (a NEP) cooled 6 melts of about 100 atoms (starting temperature 1200 K) at 0.7 K/ps, under 0.3 GPa, and another, PET-MAD, annealed them. VASP, in r²SCAN+rVV10 without spin, then relaxed each glass's atoms and volume at 0 K. The melts were cooled under a load, which was chosen to bring six trial glasses near their measured densities. So fast a quench leaves more disorder than a real glass has, and the composition may really crystallise or unmix.", "cell": "Number 3 of 6. One cell's values scatter about the glass's.", "atoms_in_the_cell": {"Ge": 9, "Se": 91}, "structure": {"method": "A learned potential's quench, last relaxed in r²SCAN+rVV10 by our DFT code.", "cubic_cell_side_angstrom": 14.605, "positions_angstrom": {"Ge": [[1.13, 13.41, 11.43], [12.18, 0.38, 7.05], [2.53, 6.36, 9.39], [7.77, 8.23, 3.67], [0.37, 10.83, 12.95], [6.78, 11.41, 2.36], [10.11, 9.37, 5.8], [10.68, 8.15, 9.35], [3.16, 5.96, 6.02]], "Se": [[5.75, 14.55, 3.53], [2.38, 3.26, 0.18], [8.93, 4.85, 1.1], [12.91, 14.5, 2.84], [8.44, 9.71, 1.98], [7.31, 12.94, 4.12], [9.98, 2.05, 2.91], [0.53, 12.98, 5.92], [1.27, 3.19, 9.11], [10.68, 0.57, 11.5], [6.41, 9.3, 5.31], [6.39, 6.65, 2.59], [2.97, 5.16, 1.41], [12.96, 9.28, 3.91], [0.99, 1.92, 1.6], [1.62, 6.95, 0.69], [2.44, 11.47, 8.57], [9.16, 8.15, 12.4], [1.49, 0.99, 12.36], [10.39, 13.41, 9.92], [12.4, 5.59, 6.24], [14.26, 0.58, 5.89], [13.53, 4.52, 14.14], [8.73, 1.84, 11.62], [4.73, 8.65, 14.06], [4.89, 1.23, 13.19], [12.34, 8.23, 1.87], [12.18, 13.92, 0.66], [0.62, 12.17, 3.73], [5.1, 3.43, 12.2], [5.35, 3.25, 2.68], [12.82, 2.32, 13.69], [3.33, 2.04, 9.61], [5.97, 12.7, 8.37], [1.36, 6.7, 7.37], [8.14, 5.37, 13.59], [8.11, 10.57, 6.35], [5.78, 4.99, 13.76], [11.61, 9.48, 7.61], [1.79, 14.4, 0.99], [10.43, 14.37, 5.53], [0.64, 9.18, 9.94], [12.53, 5.45, 3.87], [10.34, 12.54, 0.94], [11.5, 5.02, 11.09], [6.35, 4.79, 4.12], [14.2, 8.78, 11.98], [5.23, 14.56, 11.28], [10.31, 9.73, 11.08], [9.76, 2.65, 0.66], [2.7, 7.71, 13.34], [4.13, 12.01, 7.07], [4.71, 10.31, 2.74], [3.07, 7.34, 4.06], [12.47, 6.57, 9.62], [2.51, 11.67, 12.31], [13.61, 12.58, 12.08], [5.21, 6.46, 7.13], [8.44, 14.04, 0.61], [7.93, 2.26, 6.49], [12.53, 10.11, 0.5], [14.04, 1.93, 11.71], [4.55, 2.59, 6.02], [3.62, 1.06, 7.53], [6.71, 12.5, 0.22], [9.58, 7.26, 4.86], [1.31, 13.51, 9.03], [12.31, 2.18, 3.13], [10.79, 3.94, 6.75], [12.51, 13.48, 8.89], [0.25, 10.58, 0.69], [11.28, 10.83, 4.34], [6.57, 11.25, 11.65], [11.7, 5.76, 13.29], [1.28, 4.84, 10.76], [11.82, 2.42, 8.21], [6.9, 10.76, 9.33], [2.57, 13.25, 2.86], [6.87, 1.53, 2.09], [2.65, 3.75, 5.25], [2.91, 8.55, 10.24], [8.65, 6.92, 9.01], [0.13, 4.95, 3.34], [4.65, 5.32, 9.11], [8.52, 14.59, 6.84], [8.66, 3.58, 10.03], [7.44, 7.73, 10.89], [3.98, 10.63, 0.52], [0.75, 7.2, 4.04], [6.99, 2.88, 8.54], [7.34, 13.45, 11.59]]}}, "density": {"method": "The volume that VASP's r²SCAN+rVV10 gave after the learned potential's quench.", "known_error": "It was about 4% under the measured density in 32 chalcogenide glasses and films.", "g_per_cm3": 4.18}, "thermal_conductivity": {"method": "Calculated by the harmonic theory of Allen and Feldman, in r²SCAN+rVV10 without spin, by our plane-wave PAW DFT code. That relaxed the cell's atoms again at its volume, to 0.003 eV/Å, and found its force constants by perturbation theory, at 300 eV and Γ. They were interpolated to 4×4×4 wavevectors, with the long-ranged forces of the Born charges. A mode's diffusivity sums its couplings to the others by the heat flux, and we gave that sum's delta function a Gaussian's standard deviation of 0.35 meV, which is four spacings of the lower half of the modes. The modes have Bose–Einstein statistics, and the structure is frozen at every temperature. Anharmonicity, the long free paths of sound waves, any electrons' heat and a film's interfaces are left out.", "known_error": "It usually reads low, and it failed its check on changes. For about 35 chalcogenide glasses and films at room temperature, it gave a median of about 0.75 of the measured value, and 0.6 to 1.15 for eight in ten. Most bulk selenides read about 0.7, as did Ge₂Sb₂Te₅, the best-measured film, while one laboratory's films and two Te-rich glasses mostly read high. It followed the changes among bulk Ge–Ga–Se glasses, but among like tellurides it did worse than assuming none. Other temperatures are unchecked, and many such glasses soften or crystallise below 600 K.", "at_300_k_w_per_m_k": 0.126, "along_x_y_and_z_at_300_k_w_per_m_k": [0.12, 0.133, 0.124], "by_temperature_w_per_m_k": {"100 K": 0.117, "150 K": 0.122, "200 K": 0.124, "250 K": 0.125, "300 K": 0.126, "400 K": 0.126, "500 K": 0.126, "600 K": 0.127}}, "dielectric_response": {"method": "Perturbation theory in r²SCAN+rVV10 by our DFT code, on one shifted k-point, with the ions' part from the harmonic modes at Γ. One soft mode can dominate that part in a cell.", "known_error": "These weren't checked against measurements, and defect levels in a quenched cell's gap can inflate them. In 99 chalcogenide cells the electronic constant was a median 6% above that of a method in VASP, and the static one 9%.", "electronic_dielectric_constant": 6.77, "static_dielectric_constant": 7.99, "mean_born_charges_e": {"Ge": 2.38, "Se": -0.24}}, "run_times": ["r²SCAN+rVV10 relaxation, perturbation theory with a field and Allen–Feldman sums in our DFT code (100 atoms): 1,102 s on 16 vCPUs (AMD EPYC)."]}